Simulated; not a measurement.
{"formula": "Y4Ir3Cu", "space_group": "P4/mmm", "property": "relaxed structure and formation energy", "method": {"name": "r²SCAN", "program": "our DFT code", "known_error": "On alloys and other crystals with few anions or none in our tests, it missed measured formation enthalpies by 0.05 eV per atom and volumes by 1.5% on average. Its competing phases and elements may have used any of our builds. Put on one zero, their energies agreed within 0.13 meV per atom in nine of ten, but about one magnetic run in fifty ended in another state."}, "notes": ["A learned potential took the relaxation's first steps, and DFT finished it. No distortion of lower symmetry was looked for, except any that an order of spins or orbitals brings, so the crystal may be unstable against one.", "The values with spin–orbit coupling rest on a further run, with no atom moved and the spins started along c. All the others leave it out. In our tests on six compounds, our DFT code and VASP differed by 0.01 eV per atom on average in the coupling's effect on the formation energy.", "The hull is built from a list of measured and predicted phases of these elements, in the same method. Most of those were relaxed by a learned potential and then loosely by DFT, which in a few left the potential's cell as it was.", "In our tests the cohesive energies of 22 transition metals missed by 0.4 eV per atom on average, and a compound carries its elements' errors in proportion.", "The states at the Fermi level are averaged over about 0.1 eV.", "A label such as Ir1 counts that element's sites, in the structure's order.", "The formation energy is relative to hcp Y (ferromagnetic in r²SCAN, unlike the real metal; the moments lower that metal by about 40 meV per Y atom), fcc Ir and fcc Cu.", "Our list of phases has no other structure of this formula, so none was compared."], "caution": "Some of these results are doubtful; see the notes after them.", "values": {"formation_energy_eV_per_atom": -0.728, "energy_above_hull_meV_per_atom": 32, "cohesive_energy_eV_per_atom": 5.95, "band_gap_eV": 0.0, "states_at_fermi_level_per_eV_per_atom": 0.52, "unenhanced_sommerfeld_coefficient_mJ_per_K2_per_mol_of_atoms": 1.23, "density_g_per_cm3": 10.26, "volume_Å3_per_atom": 20.14, "magnetic_order": "ferromagnetic", "kind_of_order_is_decided_in_this_method": false, "net_moment_μB_per_formula_unit": 0.37, "formation_energy_with_spin_orbit_eV_per_atom": -0.709, "band_gap_with_spin_orbit_eV": 0.0, "dimensions_of_bonding": 3, "is_polar": false, "nearest_neighbours_Å": {"Y–Ir": 2.96, "Y–Cu": 2.98}, "neighbours": {"Y": "6 Ir (4 at 2.96 and 2 at 2.98 Å), 2 Cu at 2.98 Å and 6 Y (1 at 3.40, 4 at 3.42 and 1 at 3.47 Å)", "Ir1": "8 Y at 2.96 Å and 6 Ir (4 at 3.42 and 2 at 3.44 Å)", "Ir2": "8 Y at 2.98 Å, 4 Cu at 3.42 Å and 2 Ir at 3.44 Å", "Ir3": "8 Y at 2.96 Å, 4 Ir at 3.42 Å and 2 Cu at 3.44 Å", "Cu": "8 Y at 2.98 Å and 6 Ir (4 at 3.42 and 2 at 3.44 Å)"}, "lowest_mixture_of_other_formulas": [{"formula": "Y4Ir3", "space_group": "R-3m", "share_of_atoms": 0.805, "formation_energy_eV_per_atom": -0.859, "structure_is_from": "Alexandria"}, {"formula": "YCu5", "space_group": "P6/mmm", "share_of_atoms": 0.15, "formation_energy_eV_per_atom": -0.194, "structure_is_from": "the Materials Project"}, {"formula": "YIr2", "space_group": "Fd-3m", "share_of_atoms": 0.045, "formation_energy_eV_per_atom": -0.872, "structure_is_from": "the Materials Project"}], "energy_above_that_mixture_meV_per_atom": 32}, "structure": {"cell": {"a": 4.84, "c": 6.877}, "sites": [["Y", "4i", 0, 0.5, 0.2474], ["Ir", "1a", 0, 0, 0], ["Ir", "1b", 0, 0, 0.5], ["Ir", "1c", 0.5, 0.5, 0], ["Cu", "1d", 0.5, 0.5, 0.5]], "relaxed_in": "r²SCAN", "before_relaxation": {"source": "a calculated one from the Alexandria database", "space_group": "P4/mmm", "cell": {"a": 4.942, "c": 6.723}, "sites": [["Y", "4i", 0, 0.5, 0.2464], ["Ir", "1a", 0, 0, 0], ["Ir", "1b", 0, 0, 0.5], ["Ir", "1c", 0.5, 0.5, 0], ["Cu", "1d", 0.5, 0.5, 0.5]]}}, "notes_on_the_results": {"notes": ["The magnetic order is undecided, since the lowest states are too close to rank with confidence. DFT often gives a metal weak moments that the real one lacks, so this one's may not be real.", "Its states at the Fermi level have no value with spin–orbit coupling, since the ground state and the further runs with it and without it don't all have the same net moment, which may or may not be the coupling's doing."]}, "run_times": {"relaxation_and_ground_state": ["The learned potential PET-MAD, first guess at the structure, which DFT may not use (8 atoms): 11 s on 4 vCPUs (Intel Xeon).", "Our DFT code, r²SCAN single point, 10 runs: from 8 s (8 atoms, 192 k-points, light settings) to 33 s (16 atoms, 100 k-points, spin-polarised, light settings) on 4 vCPUs (AMD EPYC), summing to 3.2 min.", "Our DFT code, r²SCAN single point, 4 runs (16 atoms, spin-polarised): from 18 s (96 k-points, light settings) to 23 s (250 k-points) on 16 vCPUs (AMD EPYC), summing to 82 s.", "Our DFT code, r²SCAN relaxation, 3 runs (8 atoms, spin-polarised, 4 steps): from 13 s (256 k-points) to 18 s (500 k-points) on 16 vCPUs (AMD EPYC), summing to 45 s.", "Our DFT code, r²SCAN single point (16 atoms, 128 k-points, spin-polarised, light settings): 44 s on 16 vCPUs (AMD EPYC).", "Our DFT code, r²SCAN single point with band energies (8 atoms, 500 k-points, bands at 149 k-points, spin-polarised): 16 s on 16 vCPUs (AMD EPYC).", "Our DFT code, r²SCAN single point with density of states (8 atoms, 108 k-points, 864-point k-mesh for the density of states, spin-polarised): 10 s on 16 vCPUs (AMD EPYC).", "Our DFT code, r²SCAN+SOC single point with density of states (8 atoms, 108 k-points, 864-point k-mesh for the density of states): 24 s on 16 vCPUs (AMD EPYC).", "Together these used 72 vCPU-minutes."]}}